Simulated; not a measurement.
{"formula": "Pb2ZrF8", "space_group": "Pnma", "property": "relaxed structure and formation energy", "method": {"name": "r²SCAN", "program": "dft", "known_error": "On oxides and halides in our tests, it missed measured formation enthalpies by 0.07 eV per atom and volumes by 1% on average. Its competing phases and elements may have used any of our builds. Put on one zero, their energies agreed within 0.13 meV per atom in nine of ten, but about one magnetic run in fifty ended in another state."}, "notes": ["The values with spin–orbit coupling rest on a further run, with no atom moved. All the others leave it out. In our tests on four compounds of Pb, formation energies lay 0.12 eV per atom below measured enthalpies on average without the coupling, and 0.03 below with it.", "The hull is built from a list of measured and predicted phases of these elements, in the same method. Most of those were relaxed by a learned potential and then loosely by DFT, which in a few left the potential's cell as it was.", "In our tests the cohesive energies of 22 transition metals missed by 0.4 eV per atom on average, and a compound carries its elements' errors in proportion.", "Without spin–orbit coupling, which lowers free atoms of Tl, Pb, Bi and Po, the cohesive energy is too high.", "A label such as Pb1 counts that element's sites, in the structure's order.", "The formation energy is relative to fcc Pb, ω-Zr (lower in r²SCAN than its usual form) and F₂ molecules.", "Our list of phases has no other structure of this formula, so none was compared.", "The gap of a halide in r²SCAN is typically 25 to 35% too narrow, by our tests.", "With spin–orbit coupling a gap in r²SCAN is usually too narrow, so it needn't be nearer the real one than the gap without."], "caution": "Some of these results are doubtful; see the notes after them.", "values": {"formation_energy_eV_per_atom": -3.266, "energy_above_hull_meV_per_atom": 4, "cohesive_energy_eV_per_atom": 4.94, "band_gap_eV": 6.0, "gap_is_direct": false, "least_direct_gap_eV": 6.06, "density_g_per_cm3": 7.16, "volume_Å3_per_atom": 13.86, "magnetic_order": "none", "formation_energy_with_spin_orbit_eV_per_atom": -3.194, "band_gap_with_spin_orbit_eV": 5.4, "least_direct_gap_with_spin_orbit_eV": 5.41, "dimensions_of_bonding": 3, "is_polar": false, "nearest_neighbours_Å": {"Zr–F": 2.04, "Pb–F": 2.42}, "neighbours": {"Pb1": "6 F (2 at 2.42 and 4 at 2.64 Å) [4 more F at 2.94 to 2.95 Å]", "Pb2": "11 F at 2.46 to 2.91 Å [1 more F at 3.04 Å]", "Zr": "8 F at 2.04 to 2.23 Å", "F1 and F4": "1 Zr at 2.12 to 2.13 Å and 2 Pb at 2.64 to 2.77 Å", "F2": "1 Zr at 2.23 Å and 1 Pb at 2.46 Å (Zr–F–Pb 102°)", "F3": "1 Zr at 2.04 Å and 3 Pb (1 at 2.64, 1 at 2.71 and 1 at 2.91 Å)", "F5": "1 Zr at 2.11 Å and 2 Pb at 2.42 and 2.58 Å"}, "shortest_distances_of_other_pairs_Å": {"Pb–Zr": 3.63}, "lowest_mixture_of_other_formulas": [{"formula": "Pb5Zr3F22", "space_group": "P2_12_12", "share_of_atoms": 0.682, "formation_energy_eV_per_atom": -3.34, "structure_is_by_analogy": true}, {"formula": "Pb3ZrF10", "space_group": "Cmcm", "share_of_atoms": 0.318, "formation_energy_eV_per_atom": -3.12, "structure_is_from": "the Materials Project"}], "energy_above_that_mixture_meV_per_atom": 4}, "structure": {"cell": {"a": 9.584, "b": 5.474, "c": 11.628}, "sites": [["Pb", "4c", 0.0313, 0.25, 0.1673], ["Pb", "4c", 0.151, 0.25, 0.5601], ["Zr", "4c", 0.2587, 0.25, 0.8598], ["F", "4c", 0.3517, 0.25, 0.0262], ["F", "4c", 0.3566, 0.25, 0.6862], ["F", "8d", 0.093, 0.0183, 0.3597], ["F", "8d", 0.1421, 0.0038, 0.9622], ["F", "8d", 0.1476, 0.0093, 0.7512]], "relaxed_in": "r²SCAN", "before_relaxation": {"source": "a calculated one from the Materials Project", "space_group": "Pnma", "cell": {"a": 9.899, "b": 5.517, "c": 11.836}, "sites": [["Pb", "4c", 0.0349, 0.25, 0.1525], ["Pb", "4c", 0.1398, 0.25, 0.5764], ["Zr", "4c", 0.2518, 0.25, 0.8695], ["F", "4c", 0.326, 0.25, 0.0418], ["F", "4c", 0.344, 0.25, 0.6965], ["F", "8d", 0.0968, 0.0084, 0.3744], ["F", "8d", 0.1311, 0.0028, 0.9675], ["F", "8d", 0.138, 0.013, 0.7603]]}}, "notes_on_the_results": {"notes": ["DFT reaches this structure both by itself and after a learned potential has taken the relaxation's first steps. No distortion of lower symmetry was looked for, except any that an order of spins or orbitals brings, so the crystal may be unstable against one.", "Through its 6 F, Pb1 shares edges with 4 Pb and 2 Zr, and corners with 2 Zr. Through its 11 F, Pb2 shares faces with 3 Zr, edges with 6 Pb and 1 Zr, and corners with 2 Pb. Through its 8 F, Zr shares faces with 3 Pb, edges with 3 Pb, and corners with 2 Pb.", "The relaxed crystal is itself among the listed phases, one from the Materials Project, and the Materials Project or the COD lists a sample in its space group.", "No moments survive from a start with parallel spins.", "The band gap is indirect, from a point near k = (0.05, 0.4, 0.03) to a point near k = (0, 0, 0.22). The least direct gap lies at a point near k = (0.42, 0.43, 0). Here k is in the reciprocal axes of the conventional cell.", "Its band edges weren't searched for again with spin–orbit coupling, so its gap with that may be too wide."]}, "run_times": {"relaxation_and_ground_state": ["The learned potential PET-MAD, first guess at the structure, which DFT may not use (44 atoms): 18 s on 4 vCPUs (AMD EPYC).", "r²SCAN single point, 2 runs (44 atoms, 16 k-points, spin-polarised): 11 to 14 s each on 16 vCPUs (AMD EPYC).", "r²SCAN single point (44 atoms, 12 k-points): 16 s on 4 vCPUs (AMD EPYC).", "r²SCAN relaxation, 4 runs (44 atoms): from 10 s (12 k-points, 3 steps) to 17 s (72 k-points, 2 steps) on 16 vCPUs (AMD EPYC), summing to 58 s.", "r²SCAN single point with band energies, 6 runs (44 atoms, 16 k-points): from 12 s (bands at 17 k-points) to 27 s (bands at 54 k-points) on 16 vCPUs (AMD EPYC), summing to 1.9 min.", "r²SCAN+SOC single point with band energies (44 atoms, 12 k-points, bands at 16 k-points): 40 s on 16 vCPUs (AMD EPYC).", "Together these used 65 vCPU-minutes."]}}